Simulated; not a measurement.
{"title": "Selective deposition: Ru(EtCp)₂ [bis(ethylcyclopentadienyl)ruthenium] on a layer of the inhibitor ethanedithiol [1,2-ethanedithiol] on amorphous Si₃N₄ with 4.3 NH₂ and 4.3 NH per nm²", "layer": {"each_molecule_binds_by": "ethanedithiol + NH₂* → C₂H₅S₂* + NH₃", "molecules_in_the_full_cell": 4, "molecules_per_nm2": 3.4, "note": "The layer is taken as given here, whether or not it would form and last at a process's temperature."}, "notation": "A star marks what is bound to the surface, and an inhibitor's group is written as its formula in square brackets.", "series": [{"series": "Selective deposition: Ru(EtCp)₂ [bis(ethylcyclopentadienyl)ruthenium] on a layer of ethanedithiol [1,2-ethanedithiol] on each surface", "what_changes": "the surface"}, {"series": "Selective deposition: each precursor on a layer of ethanedithiol [1,2-ethanedithiol] on amorphous Si₃N₄ with 4.3 NH₂ and 4.3 NH per nm²", "what_changes": "the precursor"}, {"series": "Selective deposition: Ru(EtCp)₂ [bis(ethylcyclopentadienyl)ruthenium] on a layer of each inhibitor on amorphous Si₃N₄ with 4.3 NH₂ and 4.3 NH per nm²", "what_changes": "the inhibitor"}], "method": {"slab": "The slab was cut from a glass that learned NEP potentials quenched from the melt, and that r²SCAN+rVV10 relaxed to zero stress. Its lower part is held, and the cut bonds there are capped with H. The learned PET-MAD-S 1.6 annealed both the glass and the slab's top, and r²SCAN+rVV10 then chose among several forms. Learned potentials proposed the layer's packing. For this record DFT relaxed all but the 39 held atoms of the slab's 129 (Si₃₁C₈H₄₀N₄₂S₈), in a periodic cell of 10.73 by 10.87 Å at 87° (1.16 nm²) that is 32.5 Å high. Those atoms and that height are the full layer's.", "dft": "Plane-wave PAW DFT, with a cutoff of 510 eV (around which the plane waves fade out), the Γ point alone, Gaussian smearing of 0.01 eV and a dipole correction. Each gas is one molecule in a box, at the same cutoff. Structures were converged on r²SCAN+rVV10's own forces, to 0.05 eV/Å, or at worst 0.1, unless a doubt says otherwise, by our optimiser, in which a learned potential only chooses the next point. Each energy is then a single point with a search for lower electronic states, magnetic ones included. The values in HSE06-D3(BJ), optB88-vdW, rev-vdW-DF2 and ωB97M-V are such single points on r²SCAN+rVV10's structures, and not those methods' own minima or saddles.", "search": "The structures were proposed by the potential PET-MAD (PET-MAD-S 1.6, learned from r²SCAN without spin), with D3(BJ) added. For binding, the whole precursor was dropped on the layer from up to 32 starts, and the lowest were briefly annealed with the layer. A reaction's own start counts as bound too, unless the potential's way in to it has a hump that would hinder it. A lower start behind such a hump is noted, or listed as a reaction if it binds by over 1.8 eV. Each search's energies count from the lowest, in DFT, of a few forms of the layer alone, among them any lower one that it had itself made. These reactions were searched, unless a note says otherwise: the sort that is fastest on the clean face and up to two others, at the roomiest places that the layer leaves, and the likeliest of a few sorts of attack on the inhibitor. For each, the precursor was lowered into the layer from up to 32 starts, held with its bonds half made, and annealed. The lowest structures were climbed to saddles, or scanned along those bonds. Where the top was low, the precursor was also drawn back out by stages, to look for a higher point on its way in. DFT then converged the best path's top and its products, but didn't follow the path between them. A saddle has a negative curvature in DFT along the reacting bonds, and may have soft unstable motions besides. Where none was reached, the top is a structure that springs held, without the springs' energy, which can lie above or below the true saddle. Where the way in has a top too, the values are for the one whose free energy at 500 K is estimated to be higher, and each rate takes whichever is higher by its own method and temperature. A second learned potential also annealed some of the best structures, and its structure is used where DFT found that clearly lower. Where that had lowered a saddle much, its products were also relaxed from there, and are given if they're clearly lower. A lower pose or path, or another reaction altogether, may exist.", "states": "All of these are r²SCAN+rVV10's, unless a key names another method. An atom's number is its place in the cell, and a bonded neighbour is any atom within about 1.3 times the sum of the covalent radii, which at a saddle can be a mere contact. Energies count from the surface before the step, with any arriving gas far away. A slab's gap and edges are those of the whole thin slab at its k-points, surface states and underside included, so they aren't the material's own. The dipole is the whole cell's, and is positive where its positive end is on top. The room above a site is the mean distance to the inhibitors' nearest heavy atom from points 1.5, 3 and 4.5 Å above it, each counted up to 6 Å. Positions are those of the precursor and the atoms that hold it, with the vacuum along +z.", "rates": "Rates are by transition-state theory, from each named method's energies on r²SCAN+rVV10's structures, with a value for each temperature. The spread is the range of the methods' logarithms. rev-vdW-DF2 and optB88-vdW are close kin, so their agreement shows little. Gases are ideal, with their translation, rigid rotation, symmetry number and spin. Calculated vibrations are r²SCAN+rVV10's harmonic ones, of the whole molecule and of the surface's light atoms that it engages. A small imaginary one counts as real, and any under 50 cm⁻¹ is raised to that. Estimated vibrations come from a rule of ours, which turns a gas's rigid motions into soft vibrations and is fitted to calculated ones, so their prefactors are only typical ones. On 919 calculated states, most of them outside that fit, it misses the free energy's thermal part by 12% on average (about 13-fold in a rate at 280 °C), and by far more with bulky ligands, so it's shifted to match a like calculated state where there is one. For a bulky precursor that is bonded or reacting on an insulator's layer, that shift instead comes from fits of ours to how tightly its structure is held, made on about 4,000 calculated states. With each face left out in turn, they miss those states' thermal part by 5% on average (about threefold in a rate at 250 °C). They're less sure in the most crowded states, and at a top that is no saddle. Every site is taken to cover 0.2 nm², to match the calculated one, to ignore its neighbours and to trap each molecule that strikes it while it's empty. Desorption follows from that by detailed balance. “At once” marks a constant over kT/h, about 10¹³ s⁻¹, where this theory fails and no spread is given. A reaction's rate is how fast an unreacted site is converted for good, if that were its only reaction. A product can fall back until its by-product leaves, or until a further step uses it up, which is assumed to take a second. Only the time that a site spends unreacted is counted, so a rate can exceed that step's. The rate includes the wait for a molecule, so it can't exceed the collisions, and methods that all reach that limit may still differ on the barrier. Tunnelling, other conformers and a weakly bound molecule's free gliding are left out, so the spread isn't the whole error. These are single steps on an ideal face, and not rates of growth."}, "known_errors": ["A second check judged r²SCAN+rVV10's mean errors by pass marks that we fixed beforehand. Its measurements are mostly of small molecules, and its desorptions mostly of weakly bound ones, near 200 K. The 55 free-energy barriers to desorption from metals were 22% off, mostly too high, which passes, but is no better than guessing one value for all (rev-vdW-DF2 was 30% off, mostly too low, and misses). Without Au and Ag r²SCAN+rVV10's error is 32%, which would miss. The 31 on bare oxides and graphite were 18% off, which passes (rev-vdW-DF2 was 29% off, and misses). The 20 prefactors of desorption were 1.5 decades off, mostly too high, which only just passes, but is no better than guessing one value for all. The 16 free-energy barriers to a first reaction on metals were 26% off, mostly too low, which misses (rev-vdW-DF2 was 26% off, mostly too low, and misses). The 14 free-energy barriers to a layer's decomposition on metals were 51% off, mostly too high, which misses, and is no better than guessing one value for all (rev-vdW-DF2 was 50% off, and misses). The worst was four times too high, in a perfect layer that left its fragments no free site, and 3 more layers gave no value. The 10 chances that a precursor reacts at a collision were 4.2 decades off, too high in 8, which misses, and is no better than guessing one value for all (rev-vdW-DF2 was 4.0 decades off, too high in 8, and misses). About half of those references are our estimates from the dose that saturates a face, whereas the calculation is for its best site. The 12 chances that H₂ or CH₄ reacts at a collision with a metal were 1.6 decades off, too high in 12, which passes (rev-vdW-DF2 was 1.0 decades off, too high in 10, and passes). The 43 full layers' densities were 27% off, which misses. On metals the outcome was right for 42 of 43 molecules that react on heating, and 18 of 27 that leave whole, which misses. Another 5 of its slowest cases hadn't ended. No rate was checked for a precursor of Mo, Ru or Hf, on a native oxide, or for any precursor on a layer.", "The layer is one packing in a small periodic cell, on an ideal slab, and a missing molecule repeats in every cell. A real layer has a range of gaps, and boundaries and dirt, and can spread aside to make room. A co-reactant can also change it, as by hydrolysing a silane's remaining ligands. So these numbers don't say whether a real film grows. No barrier in a layer has been checked against a measurement.", "Forty cases on layers were searched again, from another seed and with twice the effort. In r²SCAN+rVV10, 76 bound states moved by 0.06 eV on average (5% of the binding), and three were lower by 0.2 to 0.9 eV. 126 reactions' tops moved by 0.15 eV (13% of their mean distance from the gas's level): 12 were lower by 0.2 to 1.3 eV, and 14 higher by 0.2 to 1.0. Both searches share their potentials and their rules for sites, and can miss the same path.", "Outside the rates, energies are electronic ones, extrapolated to no smearing, with no zero-point, thermal or entropy terms and no spin–orbit coupling. They hold for this slab and coverage, and the slab's size wasn't varied for this case.", "These are calculated steps on ideal slabs, and no forecast of whether or where a film grows, even where the methods agree. A rule that we built on such steps called 22 of 50 published cases of selective deposition rightly (44%), where always saying “no selectivity” gets 25.", "The Si₃N₄ slab isn't in its lowest form. The values here count from the slab as it was prepared, unless they say otherwise."], "doubts": ["This is one patch of 1.2 nm² of one glass, whose sites differ from each other and from other patches'. Its top has tetrahedra that share an edge, which may be unusually reactive."], "on_the_full_layer": {"the_layer_alone": {"room_above_the_roomiest_site_Å": 2.9, "gap_eV": {"r²SCAN+rVV10": 3.81, "HSE06-D3(BJ)": 4.64}, "band_edges_from_the_vacuum_eV": {"r²SCAN+rVV10": {"highest_filled": -5.97, "lowest_empty": -2.17}, "HSE06-D3(BJ)": {"highest_filled": -6.51, "lowest_empty": -1.87}}, "dipole_e_Å": -0.51}, "binding": {"doubts": ["Some of these results are doubtful; see the notes after them."], "value": {"quantity": "adsorption energy of the whole precursor, which is negative where it binds", "eV": {"r²SCAN+rVV10": -0.76, "HSE06-D3(BJ)": -0.81, "optB88-vdW": -0.96, "rev-vdW-DF2": -0.7, "ωB97M-V": -0.89}, "agreement": "The slab's 5 methods with dispersion agree on the sign, and span 0.26 eV, or 34% of r²SCAN+rVV10's value."}, "held_by": "no bond or hydrogen bond, going by distances", "shortest_distances_Å": {"its H to an inhibitor's S": 2.77}, "height_of_its_Ru_above_the_undisturbed_layer's_highest_heavy_atom_Å": 3.0, "bader_charge_of_the_bound_molecule_e": -0.01, "notes_on_the_results": {"doubts": ["The bound precursor comes within 2.6 Å of its periodic image, so its energy includes that contact.", "The search met a form of the layer that lies 0.21 eV below the one that it was given, and its energies count from that."]}}, "reactions": [{"sort": "exchange of its EtCp with the face's N–H", "equation": "N–H* + Ru(EtCp)₂ → N–Ru(EtCp)* + EtCpH"}, {"sort": "an attack at the inhibitor's own S–H", "equation": "[C₂H₄S₂]H* + Ru(EtCp)₂ → [C₂H₄S₂]Ru(EtCp)* + EtCpH", "outcome": "DFT converged a saddle, which in the learned potential leads from the whole precursor to the products. On the way in between the inhibitors, the potential found no hump that lay above both its own top of the reaction and a level 1.1 eV under the gas.", "values": [{"quantity": "energy of the saddle, from the layer and the gas apart", "eV": {"r²SCAN+rVV10": 0.93, "HSE06-D3(BJ)": 1.06, "optB88-vdW": 0.61, "rev-vdW-DF2": 0.93, "ωB97M-V": 1.3}, "agreement": "The slab's 5 methods with dispersion agree on the sign, and span 0.69 eV, or 74% of r²SCAN+rVV10's value."}, {"quantity": "barrier, from the bound precursor to the saddle", "eV": {"r²SCAN+rVV10": 1.69, "HSE06-D3(BJ)": 1.87, "optB88-vdW": 1.57, "rev-vdW-DF2": 1.64, "ωB97M-V": 2.19}, "agreement": "The slab's 5 methods with dispersion span 0.62 eV, or 37% of r²SCAN+rVV10's value."}, {"quantity": "reaction energy with all the products on the surface, from the layer and the gas apart", "eV": {"r²SCAN+rVV10": -0.14, "HSE06-D3(BJ)": 0.01, "optB88-vdW": -0.42, "rev-vdW-DF2": -0.11, "ωB97M-V": 0.02}, "agreement": "The slab's 5 methods with dispersion lie on both sides of zero, and span 0.44 eV, or 314% of r²SCAN+rVV10's value."}, {"quantity": "reaction energy with its last product in the gas, from the layer and the gas apart", "eV": {"r²SCAN+rVV10": 0.44, "HSE06-D3(BJ)": 0.47, "optB88-vdW": 0.28, "rev-vdW-DF2": 0.47, "ωB97M-V": 0.64}, "agreement": "The slab's 5 methods with dispersion agree on the sign, and span 0.36 eV, or 82% of r²SCAN+rVV10's value."}], "states": [{"state": "the reaction's top", "energy_eV": 0.93, "lengths_Å": {"H102–C131": 1.45, "Ru130–S97": 2.37, "S97–H102": 1.6, "Ru130–C131": 3.25, "Ru130–C132": 2.98, "Ru130–C135": 2.32, "Ru130–C136": 2.28, "Ru130–C137": 2.89}, "height_of_its_Ru_above_the_undisturbed_layer's_highest_heavy_atom_Å": 1.7, "bonded_neighbours_Å": {"S97": "H102 1.60, C96 1.82, Ru130 2.37", "H102": "S97 1.60", "C131": "H138 1.08, C137 1.44, C132 1.44"}, "bader_charges_e": {"S97": -0.3, "H102": 0.2, "Ru130": 0.67, "C131": -0.14}, "gap_eV": {"r²SCAN+rVV10": 2.28, "HSE06-D3(BJ)": 3.25}, "dipole_e_Å": -0.24}, {"state": "the products on the surface", "energy_eV": -0.14, "lengths_Å": {"H102–C131": 1.09, "Ru130–S97": 2.44, "S97–H102": 2.51, "Ru130–C131": 2.81, "Ru130–C132": 2.29, "Ru130–C135": 2.14, "Ru130–C136": 2.14, "Ru130–C137": 2.26}, "height_of_its_Ru_above_the_undisturbed_layer's_highest_heavy_atom_Å": 1.8, "bonded_neighbours_Å": {"S97": "C96 1.81, Ru130 2.44", "H102": "C131 1.09", "Ru130": "9 C at 2.14 to 2.29, S97 2.44"}, "bader_charges_e": {"S97": -0.36, "H102": 0.04, "Ru130": 0.76, "C131": 0.07}, "gap_eV": {"r²SCAN+rVV10": 2.41, "HSE06-D3(BJ)": 3.37}, "dipole_e_Å": 0.21}, {"state": "the surface without what leaves", "energy_eV": 0.44, "lengths_Å": {"Ru130–S97": 2.25}, "height_of_its_Ru_above_the_undisturbed_layer's_highest_heavy_atom_Å": 0.4, "bonded_neighbours_Å": {"S97": "C96 1.84, Ru130 2.25"}, "bader_charges_e": {"S97": -0.39, "Ru130": 0.61}, "gap_eV": {"r²SCAN+rVV10": 2.18, "HSE06-D3(BJ)": 3.26}, "dipole_e_Å": -0.17}], "notes_on_the_results": {"doubts": ["The search met a form of the layer that lies 0.21 eV below the one that it was given, and its energies count from that."]}}], "rates": {"celsius": [150, 250, 350], "gas_pressure_Pa": 10, "log10_collisions_with_a_site_per_second": [4.2, 4.1, 4.1], "the_whole_molecule": {"vibrations": "estimated", "entropy_of_adsorption_J_per_mol_K_at_250_C_and_1_bar": -198, "desorption": {"log10_prefactor_per_second_at_250_C": 18.2, "arrhenius_activation_energy_eV_at_250_C": {"r²SCAN+rVV10": 0.65, "rev-vdW-DF2": 0.59, "optB88-vdW": 0.85, "HSE06-D3(BJ)": 0.7, "ωB97M-V": 0.77}, "log10_rate_constant_per_second": {"r²SCAN+rVV10": [10.5, 12.0, 13.0], "rev-vdW-DF2": [11.2, 12.6, "at once"], "optB88-vdW": [8.1, 10.1, 11.4], "HSE06-D3(BJ)": [9.9, 11.5, 12.6], "ωB97M-V": [9.0, 10.8, 12.0], "spread": [3.1, 2.5, null]}}, "log10_share_of_sites_taken_if_it_did_not_react": {"r²SCAN+rVV10": [-6.3, -7.8, -8.9], "rev-vdW-DF2": [-7.0, -8.4, -9.4], "optB88-vdW": [-4.0, -6.0, -7.3], "HSE06-D3(BJ)": [-5.7, -7.4, -8.5], "ωB97M-V": [-4.8, -6.7, -7.9], "spread": [3.0, 2.4, 2.1]}}, "reactions": [{"equation": "N–H* + Ru(EtCp)₂ → N–Ru(EtCp)* + EtCpH"}, {"equation": "[C₂H₄S₂]H* + Ru(EtCp)₂ → [C₂H₄S₂]Ru(EtCp)* + EtCpH, where the inhibitor's group is in square brackets", "vibrations": "calculated and estimated", "over_its_transition_state_from_the_bound_molecule": {"log10_prefactor_per_second_at_250_C": 13.7, "arrhenius_activation_energy_eV_at_250_C": {"r²SCAN+rVV10": 1.6, "rev-vdW-DF2": 1.54, "optB88-vdW": 1.47, "HSE06-D3(BJ)": 1.78, "ωB97M-V": 2.09}, "log10_rate_constant_per_second": {"r²SCAN+rVV10": [-5.3, -1.7, 0.8], "rev-vdW-DF2": [-4.7, -1.2, 1.2], "optB88-vdW": [-3.8, -0.5, 1.8], "HSE06-D3(BJ)": [-7.5, -3.4, -0.7], "ωB97M-V": [-11.2, -6.5, -3.2], "spread": [7.4, 6.0, 5.0]}}, "log10_reverse_rate_constant_per_second": {"r²SCAN+rVV10": [2.9, 4.9, 6.3], "rev-vdW-DF2": [3.1, 5.1, 6.4], "optB88-vdW": [3.3, 5.2, 6.6], "HSE06-D3(BJ)": [3.1, 5.1, 6.4], "ωB97M-V": [0.3, 2.8, 4.6], "spread": [3.0, 2.4, 2.0]}, "desorption_of_its_by_product": {"log10_rate_constant_per_second": {"r²SCAN+rVV10": ["at once", "at once", "at once"], "rev-vdW-DF2": [12.9, "at once", "at once"], "optB88-vdW": [11.5, 12.9, "at once"], "HSE06-D3(BJ)": ["at once", "at once", "at once"], "ωB97M-V": [12.5, "at once", "at once"]}}, "log10_chance_that_a_colliding_molecule_reacts_before_it_leaves": {"r²SCAN+rVV10": [-15.8, -13.7, -12.2], "rev-vdW-DF2": [-15.8, -13.7, -12.2], "optB88-vdW": [-12.0, -10.6, -9.6], "HSE06-D3(BJ)": [-17.4, -14.9, -13.2], "ωB97M-V": [-20.2, -17.3, -15.2], "spread": [8.2, 6.7, 5.6]}, "log10_rate_per_site_per_second_if_it_were_the_only_reaction": {"r²SCAN+rVV10": [-11.6, -9.5, -8.1], "rev-vdW-DF2": [-11.7, -9.6, -8.1], "optB88-vdW": [-7.8, -6.4, -5.5], "HSE06-D3(BJ)": [-13.2, -10.8, -9.2], "ωB97M-V": [-16.1, -13.1, -11.1], "spread": [8.3, 6.7, 5.6]}}]}}, "run_times": ["annealing of the layer with the learned potential PET-MAD and D3(BJ), 2 runs (123 to 129 atoms): 1,057 to 1,089 s each on 16 vCPUs (AMD EPYC, Intel Xeon).", "search for the precursor's poses on the layer with the learned potential PET-MAD and D3(BJ), 2 runs (156 to 162 atoms): 684 to 755 s each on 16 vCPUs (Intel Xeon).", "search for the precursor's reaction in the layer with the learned potential PET-MAD and D3(BJ), 4 runs (156 to 162 atoms): 2,118 to 3,509 s each on 16 vCPUs (Intel Xeon).", "r²SCAN+rVV10 relaxation of a molecule in the DFT code, with the learned potential PET-MAD choosing the steps (33 atoms): 253 s on 16 vCPUs (AMD EPYC).", "r²SCAN+rVV10 single point of a molecule in the DFT code, with a search for lower electronic states (33 atoms): 33 s on 16 vCPUs (AMD EPYC).", "r²SCAN+rVV10 relaxation, with the learned potential PET-MAD choosing the steps, 26 runs (123 to 162 atoms): 17 to 522 s each on 16 vCPUs (AMD EPYC, Intel Xeon).", "anneals by molecular dynamics, and relaxations with a learned potential, and not DFT, 6 runs (156 to 162 atoms): 111 to 175 s each on one shared H100.", "r²SCAN+rVV10 single point, with a search for lower electronic states, 18 runs (123 to 162 atoms): 40 to 386 s each on 16 vCPUs (AMD EPYC, Intel Xeon).", "r²SCAN+rVV10 search for a saddle in the DFT code, with the learned potential PET-MAD choosing the steps, 7 runs (156 to 162 atoms): 110 to 379 s each on 16 vCPUs (AMD EPYC, Intel Xeon).", "r²SCAN+rVV10 relaxation of a molecule in the DFT code, with the learned potential PET-MAD choosing the steps (17 atoms): 179 s on 8 vCPUs (Intel Xeon).", "r²SCAN+rVV10 single point of a molecule in the DFT code, with a search for lower electronic states (17 atoms): 286 s on 8 vCPUs (Intel Xeon).", "rev-vdW-DF2 single point, with a search for lower electronic states, 4 runs (123 to 145 atoms): 68 to 110 s each on 16 vCPUs (AMD EPYC, Intel Xeon).", "optB88-vdW single point, with a search for lower electronic states, 4 runs (123 to 145 atoms): 44 to 194 s each on 16 vCPUs (AMD EPYC, Intel Xeon).", "HSE06-D3(BJ) single point, with a search for lower electronic states, 4 runs (123 to 145 atoms): 155 to 429 s each on 16 vCPUs (AMD EPYC, Intel Xeon).", "ωB97M-V single point, with a search for lower electronic states, 4 runs (123 to 145 atoms): 510 to 2,609 s each on 16 vCPUs (AMD EPYC, Intel Xeon).", "rev-vdW-DF2 single point of a molecule in the DFT code, with a search for lower electronic states (33 atoms): 31 s on 16 vCPUs (Intel Xeon).", "optB88-vdW single point of a molecule in the DFT code, with a search for lower electronic states (33 atoms): 23 s on 16 vCPUs (AMD EPYC).", "HSE06-D3(BJ) single point of a molecule in the DFT code, with a search for lower electronic states (33 atoms): 11 s on one H200.", "ωB97M-V single point of a molecule in the DFT code, with a search for lower electronic states (33 atoms): 17 s on one H200.", "rev-vdW-DF2 single point of a molecule in the DFT code, with a search for lower electronic states (17 atoms): 34 s on 8 vCPUs (Intel Xeon).", "optB88-vdW single point of a molecule in the DFT code, with a search for lower electronic states (17 atoms): 35 s on 8 vCPUs (Intel Xeon).", "HSE06-D3(BJ) single point of a molecule in the DFT code, with a search for lower electronic states (17 atoms): 29 s on 8 vCPUs (AMD EPYC).", "ωB97M-V single point of a molecule in the DFT code, with a search for lower electronic states (17 atoms): 128 s on 8 vCPUs (Intel Xeon).", "rev-vdW-DF2 single points on 7 structures in the DFT code, with a search for lower electronic states, 2 runs (156 to 162 atoms): 784 to 1,112 s each on 16 vCPUs (AMD EPYC, Intel Xeon).", "optB88-vdW single points on 7 structures in the DFT code, with a search for lower electronic states, 2 runs (156 to 162 atoms): 330 to 1,392 s each on 16 vCPUs (Intel Xeon).", "HSE06-D3(BJ) single points on 7 structures in the DFT code, with a search for lower electronic states, 2 runs (156 to 162 atoms): 2,283 to 2,488 s each on 16 vCPUs (AMD EPYC).", "ωB97M-V single points on 7 structures in the DFT code, with a search for lower electronic states, 2 runs (156 to 162 atoms): 7,800 to 11,062 s each on 16 vCPUs (AMD EPYC, Intel Xeon).", "r²SCAN+rVV10 force constants by finite differences in the DFT code, 9 runs (33 to 162 atoms): 250 to 1,942 s each on 16 vCPUs (AMD EPYC, Intel Xeon)."]}